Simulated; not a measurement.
{"series": "CHCCHCHCHC* → CHCCH* + CHCHC*, on the clean faces of conductors", "what_changes": "the face", "about": "These values are gathered from the members' own records, and the series may have further members that aren't given here. A pair of members is compared in the methods that have both. The methods disagree on it if two put it in opposite orders, each by more than any stated margin, and it's otherwise too close to tell if one is within that margin. Signs are counted likewise. A percentage is null where the mean size is within the margin. Agreement between methods doesn't show that they're right.", "quantities": [{"quantity": "the reaction's energy, in eV", "methods_and_checks": ["Plane-wave PAW DFT. rev-vdW-DF2 made the structures and vibrations, from starts that learned potentials proposed, and r²SCAN+rVV10, optB88-vdW and RPBE are single points on those structures. optB88-vdW is close kin to rev-vdW-DF2, so their agreement shows little, and RPBE has no dispersion, so it binds large fragments too weakly. A star marks what is adsorbed. Each fragment is alone in its cell on a clean face, where a film that grows is crowded and rough. Energies are electronic, with no zero-point energy unless they say so. Against 9 binding energies of H, O and small molecules on Ru, Rh and Ir, derived from measurements, the mean absolute error was 0.33 eV (29% of the mean size) in rev-vdW-DF2, 0.49 (43%) in r²SCAN+rVV10, 0.33 (29%) in optB88-vdW and 0.29 (25%) in RPBE. In rev-vdW-DF2, all of them were too strong. RPBE's error is mostly that of NH₃ and two alkanes, which it binds too weakly or not at all. In rev-vdW-DF2, 7 differences between them of over 0.2 eV (0.61 on average) were 25% off, and 100% had the right sign. So rev-vdW-DF2 missed our pass mark (0.2 eV and 25%, with differences under 50% off and 85% right in sign). Trends between faces are barely tested. No measured case had a halogen, a precursor or a large ligand, or was on Mo or a compound."], "members": [{"member": "IrSi(011)", "rev-vdW-DF2": 0.19, "r²SCAN+rVV10": 0.31, "optB88-vdW": 0.27, "RPBE": 0.34}, {"member": "Rh(211)", "rev-vdW-DF2": 0.15, "r²SCAN+rVV10": 0.08, "optB88-vdW": 0.17, "RPBE": 0.07}, {"member": "TiN(100)", "rev-vdW-DF2": 1.16, "r²SCAN+rVV10": 0.95, "optB88-vdW": 1.04, "RPBE": 0.98}], "agreement": {"margin": 0.05, "all methods but RPBE": {"on_each_member's_sign": {"agree": 3, "disagree": 0}, "on_each_pair's_order": {"agree": 2, "disagree": 0, "too_close_to_tell": 1}}, "all methods": {"on_each_member's_sign": {"agree": 3, "disagree": 0}, "on_each_pair's_order": {"agree": 2, "disagree": 0, "too_close_to_tell": 1}}, "r²SCAN+rVV10 against rev-vdW-DF2": {"on_each_member's_sign": {"agree": 3, "disagree": 0}, "on_each_pair's_order": {"agree": 2, "disagree": 0, "too_close_to_tell": 1}, "mean_difference": -0.0533, "mean_absolute_difference_as_percent_of_the_mean_size": 26.7, "mean_absolute_difference_in_changes_between_members_as_percent_of_their_mean_size": 32.7}, "optB88-vdW against rev-vdW-DF2": {"on_each_member's_sign": {"agree": 3, "disagree": 0}, "on_each_pair's_order": {"agree": 2, "disagree": 0, "too_close_to_tell": 1}, "mean_difference": -0.00667, "mean_absolute_difference_as_percent_of_the_mean_size": 14.7, "mean_absolute_difference_in_changes_between_members_as_percent_of_their_mean_size": 19.8}, "RPBE against rev-vdW-DF2": {"on_each_member's_sign": {"agree": 3, "disagree": 0}, "on_each_pair's_order": {"agree": 2, "disagree": 0, "too_close_to_tell": 1}, "mean_difference": -0.0367, "mean_absolute_difference_as_percent_of_the_mean_size": 27.3, "mean_absolute_difference_in_changes_between_members_as_percent_of_their_mean_size": 32.7}}}, {"quantity": "the barrier, as the rise from the reactants to the highest of them, the top and the products, in eV", "methods_and_checks": ["Plane-wave PAW DFT. rev-vdW-DF2 made the structures and vibrations, from starts that learned potentials proposed, and r²SCAN+rVV10, optB88-vdW and RPBE are single points on those structures. optB88-vdW is close kin to rev-vdW-DF2, so their agreement shows little, and RPBE has no dispersion, so it binds large fragments too weakly. A star marks what is adsorbed. Each fragment is alone in its cell on a clean face, where a film that grows is crowded and rough. Energies are electronic, with no zero-point energy unless they say so. Against 15 barriers of small molecules on Ru, Rh, Ir and NiAl, derived from measurements (three are those of functionals that match molecular beams, one of them RPBE), the mean absolute error was 0.41 eV (46% of the mean size) in rev-vdW-DF2, 0.50 (55%) in r²SCAN+rVV10, 0.35 (39%) in optB88-vdW and 0.16 (18%) in RPBE. On average rev-vdW-DF2 put the 7 from the gas 0.56 eV (77%) too low, the 5 splittings on the surface 0.29 eV (31%) too low and the 3 recombinations 0.28 eV (22%) too high. In rev-vdW-DF2, 29 differences between them of over 0.2 eV (0.87 on average) were 58% off, and 86% had the right sign. So rev-vdW-DF2 missed our pass mark (0.2 eV and 25%, with differences under 50% off and 85% right in sign). RPBE met it. Trends between faces are barely tested. No measured case had a halogen, a precursor or a large ligand, or was on Mo or a silicide."], "members": [{"member": "IrSi(011)", "rev-vdW-DF2": 1.35, "r²SCAN+rVV10": 1.6, "optB88-vdW": 1.32, "RPBE": 1.55}, {"member": "Rh(211)", "rev-vdW-DF2": 1.32, "r²SCAN+rVV10": 1.34, "optB88-vdW": 1.43, "RPBE": 1.42}, {"member": "TiN(100)", "rev-vdW-DF2": 1.58, "r²SCAN+rVV10": 1.49, "optB88-vdW": 1.5, "RPBE": 1.59}], "agreement": {"margin": 0.05, "all methods but RPBE": {"on_each_member's_sign": {"agree": 3, "disagree": 0}, "on_each_pair's_order": {"agree": 1, "disagree": 2}}, "all methods": {"on_each_member's_sign": {"agree": 3, "disagree": 0}, "on_each_pair's_order": {"agree": 1, "disagree": 2}}, "r²SCAN+rVV10 against rev-vdW-DF2": {"on_each_member's_sign": {"agree": 3, "disagree": 0}, "on_each_pair's_order": {"agree": 1, "disagree": 1, "too_close_to_tell": 1}, "mean_difference": 0.06, "mean_absolute_difference_as_percent_of_the_mean_size": 8.5, "mean_absolute_difference_in_changes_between_members_as_percent_of_their_mean_size": 130.8}, "optB88-vdW against rev-vdW-DF2": {"on_each_member's_sign": {"agree": 3, "disagree": 0}, "on_each_pair's_order": {"agree": 2, "disagree": 0, "too_close_to_tell": 1}, "mean_difference": 0.0, "mean_absolute_difference_as_percent_of_the_mean_size": 5.2, "mean_absolute_difference_in_changes_between_members_as_percent_of_their_mean_size": 73.1}, "RPBE against rev-vdW-DF2": {"on_each_member's_sign": {"agree": 3, "disagree": 0}, "on_each_pair's_order": {"agree": 1, "disagree": 0, "too_close_to_tell": 2}, "mean_difference": 0.103, "mean_absolute_difference_as_percent_of_the_mean_size": 7.3, "mean_absolute_difference_in_changes_between_members_as_percent_of_their_mean_size": 73.1}}}]}